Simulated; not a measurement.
{"formula": "RbK(O2)3", "space_group": "C2/m", "property": "band gap", "method": {"name": "HSE06, without phonons or spin–orbit coupling", "program": "dft", "known_error": "We have no test on such magnets, and in our tests on 44 magnetic insulators of 3d metals HSE06 missed the measured gap by 0.7 eV on average."}, "notes": ["Whether the gap is direct is judged in the zone of the magnetic cell, which is twice as large as the crystal's primitive cell and folds its bands.", "The remaining notes are on the crystal's structure and ground state.", "r²SCAN can choose the wrong magnetic order, or give one to a crystal that really has none."], "structure": {"cell": {"a": 7.988, "b": 5.49, "c": 6.55, "beta": 94.47}, "sites": [["Rb", "2a", 0, 0, 0], ["K", "2d", 0, 0.5, 0.5], ["O", "4i", 0.1571, 0, 0.4127], ["O", "4i", 0.1649, 0, 0.6071], ["O", "4i", 0.4565, 0, 0.0814]], "relaxed_in": "r²SCAN", "starting_structure": "a calculated one from the Alexandria database"}, "values": {"band_gap_eV": 1.37, "gap_type": "indirect", "least_direct_gap_eV": 1.4, "sizes_of_the_largest_moments_within_atomic_spheres_μB": {"O": 0.47}}, "ground_state": {"method": "r²SCAN", "program": "dft", "energy_above_hull_meV_per_atom": 0, "band_gap_eV": 0.26, "magnetic_order": "antiferromagnetic"}, "run_times": {"this_property": ["HSE06 single point with band energies, 2 runs (16 atoms, 24 k-points, bands at 5 k-points, spin-polarised): 11 to 13 s each on 16 vCPUs (AMD EPYC)."]}}